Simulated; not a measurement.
{"formula": "CoPd3Pt4", "space_group": "I4/mmm", "property": "magnetic moments under pressure", "method": {"name": "r²SCAN, from cells of slightly less and more volume with the shape and atoms relaxed, at 0 K", "program": "dft", "known_error": "In our tests of r²SCAN on three strongly magnetic metals, the net moment's fall with pressure was within 12% of the measured one in two of them, but three times too small in YFe₂, and in 29 crystals whose d ln m/d ln V was 1 or more, another meta-GGA found no magnetic order in half, and typically differed by a factor of two in the rest."}, "notes": ["The values leave out spin–orbit coupling.", "The remaining notes are on the crystal's structure and ground state.", "r²SCAN puts the magnetic metals Cr, Fe and Co too low in energy beside many of their compounds, so one that has been made can seem unstable, most of all where that element is among its competing phases.", "r²SCAN can give a metal moments that are too large, or that the real one lacks, and can choose the wrong order."], "caution": "Some of these results are doubtful; see the notes after them.", "values": {"log_moment_slope_with_log_volume": null, "hydrostatic_bulk_modulus_GPa": null}, "structure": {"cell": {"a": 3.877, "c": 15.713}, "sites": [["Co", "2a", 0, 0, 0], ["Pd", "2b", 0, 0, 0.5], ["Pd", "4e", 0, 0, 0.2519], ["Pt", "8g", 0, 0.5, 0.1212]], "relaxed_in": "r²SCAN", "starting_structure": "a calculated one from the Alexandria database"}, "ground_state": {"method": "r²SCAN", "program": "dft", "energy_above_hull_meV_per_atom": 10, "magnetic_order": "ferromagnetic"}, "notes_on_the_results": {"notes": ["Under pressure the cell's shape doesn't follow smoothly, so the numbers that follow may be far off, and don't count as results. With 2% less and more volume (steps of 0.02 in ln V), and the shape and atoms relaxed, in the same magnetic order, the pressure changes by +4.63 and −4.16 GPa, which is a bulk modulus of 220 GPa. Each 1% of volume changes a by 0.27% and c by 0.47%. The integral of the spin density's size, which is 0.54 μB per atom, changes by −3.08% when squeezed and by +2.82% when stretched, so d ln m/d ln V is 1.48. The net moment changes by −0.124 and +0.113 μB per formula unit.", "Its elastic constants didn't settle whether the structure is mechanically stable, and these results are for it with its symmetry kept."]}, "run_times": {"this_property": ["r²SCAN relaxation in a fixed cell, 7 runs (8 atoms, 800 k-points, spin-polarised): from 15 s (3 steps) to 44 s (1 step) on 16 vCPUs, summing to 3.1 min."]}}